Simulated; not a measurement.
{"material": "amorphous SiO₂/largely crystalline HfO₂ with an oxide layer of 50% Ba and 50% Th", "family": "dipole layers between amorphous silica and largely crystalline hafnia", "design": {"dopant": "Ba", "codopant": "Th", "share": 50}, "added_cations_1e14_per_cm2": {"Ba": 3.63, "Th": 3.63}, "method": "Learned potentials made this structure. NEP89 quenched the two films, and PET-MAD relaxed them, and then, with every mass set to 25 u, melted the middle of the stack at 5000 K, held it at 3200 K for 4.5 ps, cooled it to 1400 K in 9 ps and then to 100 K, and relaxed it. r²SCAN at 500 eV (PAW, Γ point, dipole correction) then relaxed it for up to 12 steps, towards 0.12 eV/Å. Atoms tagged 0 stayed where the potentials put them, and those tagged 2 moved as one body. The undoped stacks' and crystalline oxides' values were calculated beforehand in the DFT code, with the same PAW files. A threshold shift is the vacuum step of a blank, which is the same stack with a layer of HfO₂, less this stack's.", "check_against_measurements": "This method missed its check: for six elements, differences between mean shifts were 0.32 V off, where 0.25 was allowed and predicting no change gives 0.44. That supports a large change's direction, and not its size. The other quantities are unchecked. No measured shift was compared for Ba. No measured shift was compared for Th.", "limits": "There is no silicon channel, gate metal or fixed charge, and the layer was put at the interface by hand. The potentials have no explicit long-range electrostatics. PET-MAD's energies favour large dipoles more than r²SCAN's do, so it probably exaggerates differences between layers. The slab's free faces can set its gap. The melt's height is fixed by an assumed volume for each oxide, which the added thickness mostly repeats.", "note": "This is one small glass. Its step scatters from glass to glass by 0.6 to 1.2 V, depending on the layer, so only the mean of many is a prediction. A state's shares are as the DFT code divides it among the atoms, and another division would give other shares.", "zero_of_the_shifts": "The blank only adds HfO₂ to HfO₂, which should shift nothing, yet its vacuum step lies 0.26 ± 0.05 V from that of the stack with no layer, for an unknown cause. So the zero of these shifts is unsure by about that much, and those from the blank were mostly more negative than the measured ones.", "threshold_shift_of_all_cells_V": {"mean": -1.018, "standard_error": 0.074, "cells": 128, "mean_from_the_stack_with_no_layer": -0.753}, "r2SCAN": {"vacuum_step_hafnia_less_silica_eV": 0.194, "slab_gap_eV": 3.512, "highest_filled_state_shares": {"O": 0.94, "Si": 0.0, "Hf": 0.04, "Ba": 0.0, "Th": 0.02}, "lowest_empty_state_shares": {"O": 0.62, "Si": 0.37, "Hf": 0.0, "Ba": 0.01, "Th": 0.0}, "threshold_shift_V": -1.802, "largest_force_left_eV_per_angstrom": 0.065, "dopants": {"Ba": {"effective_coordination_number": 5.65, "oxygen_bond_angstrom": 2.754, "share_of_its_oxygens_on_Si": 0.75, "share_of_its_oxygens_on_Hf": 0.46}, "Th": {"effective_coordination_number": 6.87, "oxygen_bond_angstrom": 2.368, "share_of_its_oxygens_on_Si": 0.28, "share_of_its_oxygens_on_Hf": 0.76}}, "Si_O_Si_bridges": 40, "oxygens_on_one_Si": 15, "O_O_bonds": 0}, "structure_from_the_learned_potentials": {"cell_angstrom": [10.5, 10.5, 30.0], "elements": "O O O Si O Si O Si O O O Si Si O Si O Si O O Si O O O Si Si O O O Si Si O Si O Si O Si O Si O Si O O Si O Si O O O O Si O O O O O O O O O O Si O Si O Si O O O O O Si O Hf Hf O Hf O O O O O O Hf O Hf Hf O Hf O Hf O O O O O Hf Hf Hf O O Hf O Hf O O O O Hf Hf O O O Hf O O O Hf O O Hf O O O Hf O O O O O O Hf O Hf O O O Hf O O Hf O O Hf O Ba O Th O Th O O O Ba O Ba O O O O Ba O Th Th O", "tags": "11101001101000111110100100000011100101010110010010110101001111001000111022211212212212111122111211121212112121212212112221222121211121221212122111111111111111111111", "positions_angstrom": [[2.568, 5.928, 10.054], [2.145, 6.147, 18.825], [4.584, 0.114, 9.932], [3.048, 6.274, 8.593], [5.904, 5.986, 10.079], [3.704, 4.766, 6.128], [3.866, 1.414, 7.638], [5.392, 9.542, 10.858], [7.852, 10.303, 14.45], [5.513, 8.206, 5.513], [10.03, 3.994, 16.599], [8.765, 9.824, 6.446], [5.03, 0.634, 8.455], [2.208, 0.648, 5.689], [0.167, 9.817, 16.037], [6.269, 10.278, 12.045], [5.666, 7.265, 9.137], [7.118, 8.046, 13.284], [8.549, 1.4, 9.928], [8.962, 6.721, 6.637], [0.62, 5.717, 11.879], [8.94, 5.704, 7.916], [10.147, 10.12, 5.601], [1.988, 5.149, 11.318], [7.987, 1.631, 8.432], [7.657, 6.452, 5.666], [0.04, 3.918, 9.074], [5.44, 9.821, 7.563], [5.764, 9.775, 5.956], [8.961, 4.293, 8.713], [10.455, 10.052, 14.403], [5.826, 9.036, 13.132], [0.974, 1.449, 9.385], [3.611, 1.467, 6.038], [2.461, 5.691, 5.525], [3.419, 3.592, 15.713], [8.666, 0.412, 7.635], [8.725, 1.817, 11.51], [1.766, 6.825, 7.771], [0.65, 10.408, 9.123], [6.324, 6.992, 7.71], [7.876, 4.306, 9.943], [4.503, 4.71, 13.074], [6.371, 1.542, 8.505], [6.106, 6.777, 6.105], [9.238, 1.965, 14.626], [8.414, 3.063, 7.783], [5.112, 5.533, 5.702], [0.197, 9.418, 10.193], [1.471, 6.856, 6.162], [6.277, 8.589, 9.877], [9.225, 0.465, 12.313], [4.819, 0.511, 5.361], [1.948, 3.552, 10.846], [8.879, 8.308, 7.042], [5.553, 4.241, 11.887], [3.632, 4.993, 7.748], [3.628, 3.132, 5.715], [4.691, 8.545, 11.972], [10.148, 2.676, 11.431], [9.2, 0.497, 13.952], [4.606, 3.638, 16.793], [1.202, 9.896, 6.108], [1.726, 8.403, 5.628], [6.793, 4.969, 11.008], [1.096, 9.805, 7.712], [4.09, 7.516, 8.791], [7.354, 10.024, 5.629], [7.573, 2.575, 12.237], [3.094, 5.22, 12.503], [0.645, 2.881, 10.181], [10.402, 6.494, 5.895], [4.178, 9.413, 24.205], [9.435, 9.408, 24.217], [5.325, 0.66, 24.639], [5.643, 7.897, 19.355], [5.263, 9.441, 14.548], [0.398, 2.408, 22.82], [4.71, 2.068, 19.46], [5.65, 5.912, 22.82], [5.321, 4.163, 24.634], [10.174, 5.565, 19.956], [4.174, 5.909, 24.204], [8.181, 2.408, 22.634], [8.274, 9.594, 20.54], [1.516, 0.66, 23.102], [9.497, 0.585, 20.406], [0.566, 7.502, 19.153], [2.395, 4.824, 15.847], [8.366, 6.053, 20.466], [0.401, 9.41, 22.822], [8.176, 5.912, 22.633], [1.748, 9.127, 18.843], [7.387, 4.206, 20.812], [8.972, 5.587, 14.661], [1.51, 7.659, 23.098], [8.676, 5.651, 16.722], [5.691, 0.596, 18.567], [6.797, 0.802, 16.751], [2.884, 0.665, 24.578], [2.305, 0.837, 17.164], [0.078, 7.654, 24.632], [3.269, 5.89, 20.497], [5.32, 7.66, 24.636], [7.185, 6.835, 15.914], [10.346, 6.466, 17.533], [8.139, 0.66, 24.596], [7.203, 6.199, 13.982], [4.175, 2.409, 24.207], [2.183, 0.674, 20.978], [2.924, 5.906, 22.616], [1.646, 7.608, 20.987], [1.512, 4.158, 23.1], [2.929, 9.421, 22.617], [7.517, 6.099, 18.644], [5.656, 9.413, 22.825], [8.353, 2.234, 20.517], [4.187, 7.648, 20.804], [2.881, 4.161, 24.573], [9.432, 2.406, 24.217], [0.396, 5.907, 22.817], [4.752, 6.118, 18.896], [8.135, 7.661, 24.59], [6.766, 4.161, 23.116], [0.078, 4.157, 24.635], [9.417, 7.987, 20.146], [2.928, 2.408, 22.616], [4.167, 0.42, 17.302], [2.882, 7.662, 24.568], [7.435, 4.037, 16.856], [2.875, 9.313, 20.503], [9.601, 2.956, 19.081], [9.43, 5.906, 24.216], [6.957, 0.684, 21.026], [8.134, 4.159, 24.59], [8.184, 9.418, 22.634], [3.054, 2.497, 20.485], [0.082, 0.657, 24.637], [1.805, 4.12, 20.839], [6.77, 0.661, 23.119], [6.999, 7.667, 20.962], [5.655, 2.41, 22.826], [6.765, 7.661, 23.117], [7.168, 9.471, 18.835], [0.404, 3.967, 14.079], [1.748, 9.488, 16.187], [8.733, 2.154, 17.036], [4.672, 9.739, 19.712], [7.095, 9.086, 16.26], [4.108, 3.507, 14.131], [2.093, 2.282, 18.646], [9.449, 8.941, 16.597], [6.077, 1.721, 14.159], [5.239, 5.812, 13.987], [9.685, 7.85, 11.868], [0.14, 0.768, 16.848], [5.328, 8.333, 17.424], [7.721, 5.756, 12.052], [2.542, 2.202, 15.738], [3.292, 7.316, 16.38], [4.337, 4.211, 20.577], [5.824, 4.136, 18.674], [0.845, 4.275, 18.438], [7.185, 2.125, 18.871]]}, "structure_after_r2SCAN": {"cell_angstrom": [10.5, 10.5, 30.0], "elements": "O O O Si O Si O Si O O O Si Si O Si O Si O O Si O O O Si Si O O O Si Si O Si O Si O Si O Si O Si O O Si O Si O O O O Si O O O O O O O O O O Si O Si O Si O O O O O Si O Hf Hf O Hf O O O O O O Hf O Hf Hf O Hf O Hf O O O O O Hf Hf Hf O O Hf O Hf O O O O Hf Hf O O O Hf O O O Hf O O Hf O O O Hf O O O O O O Hf O Hf O O O Hf O O Hf O O Hf O Ba O Th O Th O O O Ba O Ba O O O O Ba O Th Th O", "tags": "11101001101000111110100100000011100101010110010010110101001111001000111022211212212212111122111211121212112121212212112221222121211121221212122111111111111111111111", "positions_angstrom": [[2.623, 5.916, 10.058], [2.691, 6.231, 18.683], [4.612, 0.119, 9.948], [3.048, 6.274, 8.593], [5.963, 6.041, 10.1], [3.704, 4.766, 6.128], [3.866, 1.414, 7.638], [5.466, 9.559, 10.871], [8.174, 10.212, 14.313], [5.513, 8.206, 5.513], [10.451, 4.048, 16.49], [8.765, 9.824, 6.446], [5.03, 0.634, 8.455], [2.208, 0.648, 5.689], [0.575, 9.753, 15.852], [6.429, 10.241, 12.017], [5.673, 7.288, 9.141], [7.301, 7.958, 13.186], [8.56, 1.414, 9.924], [8.962, 6.721, 6.637], [0.796, 5.718, 11.97], [8.94, 5.704, 7.916], [10.147, 10.12, 5.601], [2.12, 5.131, 11.346], [7.987, 1.631, 8.432], [7.657, 6.452, 5.666], [0.04, 3.918, 9.074], [5.44, 9.821, 7.563], [5.764, 9.775, 5.956], [8.961, 4.293, 8.713], [10.804, 10.052, 14.227], [6.038, 8.981, 13.106], [1.026, 1.463, 9.395], [3.611, 1.467, 6.038], [2.461, 5.691, 5.525], [3.734, 3.507, 15.731], [8.666, 0.412, 7.635], [8.801, 1.798, 11.51], [1.766, 6.825, 7.771], [0.826, 10.393, 9.183], [6.324, 6.992, 7.71], [7.869, 4.283, 9.909], [4.685, 4.632, 13.051], [6.371, 1.542, 8.505], [6.106, 6.777, 6.105], [9.564, 1.921, 14.563], [8.414, 3.063, 7.783], [5.112, 5.533, 5.702], [0.548, 9.364, 10.274], [1.471, 6.856, 6.162], [6.29, 8.628, 9.822], [9.469, 0.46, 12.209], [4.819, 0.511, 5.361], [2.011, 3.549, 10.829], [8.879, 8.308, 7.042], [5.652, 4.187, 11.799], [3.632, 4.993, 7.748], [3.628, 3.132, 5.715], [4.81, 8.55, 12.002], [10.166, 2.742, 11.406], [9.493, 0.477, 13.848], [5.025, 3.596, 16.687], [1.202, 9.896, 6.108], [1.726, 8.403, 5.628], [6.856, 4.99, 10.99], [1.096, 9.805, 7.712], [4.09, 7.516, 8.791], [7.354, 10.024, 5.629], [7.652, 2.443, 12.336], [3.271, 5.167, 12.49], [0.684, 2.907, 10.18], [10.402, 6.494, 5.895], [4.786, 9.495, 24.101], [10.042, 9.49, 24.113], [5.932, 0.742, 24.535], [6.16, 7.976, 19.312], [5.551, 9.355, 14.56], [1.006, 2.49, 22.716], [5.192, 2.144, 19.308], [6.258, 5.994, 22.716], [5.928, 4.245, 24.53], [10.77, 5.691, 19.875], [4.782, 5.992, 24.1], [8.788, 2.49, 22.53], [8.822, 9.679, 20.417], [2.124, 0.742, 22.998], [10.02, 0.672, 20.181], [1.114, 7.574, 19.015], [2.738, 4.759, 15.92], [8.944, 6.132, 20.355], [1.009, 9.492, 22.718], [8.784, 5.994, 22.529], [2.284, 9.31, 18.714], [7.938, 4.284, 20.706], [9.328, 5.695, 14.531], [2.118, 7.741, 22.994], [9.128, 5.705, 16.62], [6.134, 0.642, 18.447], [7.262, 0.809, 16.644], [3.492, 0.747, 24.474], [2.662, 0.701, 17.236], [0.686, 7.737, 24.528], [3.809, 5.953, 20.38], [5.928, 7.743, 24.532], [7.475, 6.801, 15.865], [10.836, 6.492, 17.437], [8.746, 0.743, 24.492], [7.453, 6.138, 13.961], [4.783, 2.492, 24.103], [2.72, 0.743, 20.9], [3.531, 5.989, 22.512], [2.191, 7.708, 20.85], [2.12, 4.24, 22.996], [3.537, 9.503, 22.513], [8.094, 6.118, 18.532], [6.264, 9.495, 22.721], [8.873, 2.316, 20.4], [4.72, 7.719, 20.726], [3.489, 4.244, 24.469], [10.04, 2.488, 24.113], [1.003, 5.989, 22.713], [5.305, 6.186, 18.815], [8.743, 7.743, 24.486], [7.374, 4.243, 23.012], [0.685, 4.239, 24.531], [9.96, 8.084, 19.973], [3.536, 2.49, 22.512], [4.558, 0.458, 17.236], [3.489, 7.744, 24.464], [7.879, 4.072, 16.738], [3.412, 9.397, 20.421], [10.085, 3.079, 18.952], [10.038, 5.988, 24.112], [7.53, 0.762, 20.933], [8.742, 4.242, 24.486], [8.792, 9.5, 22.53], [3.565, 2.567, 20.378], [0.69, 0.739, 24.533], [2.364, 4.211, 20.719], [7.378, 0.744, 23.016], [7.571, 7.734, 20.856], [6.262, 2.492, 22.722], [7.373, 7.743, 23.013], [7.684, 9.529, 18.728], [0.744, 3.929, 14.048], [2.14, 9.397, 16.02], [9.183, 2.188, 16.948], [5.218, 9.83, 19.686], [7.535, 9.058, 16.21], [4.29, 3.43, 14.091], [2.524, 2.286, 18.596], [9.864, 8.803, 16.33], [6.226, 1.595, 14.311], [5.473, 5.716, 13.948], [10.025, 7.935, 12.153], [0.5, 0.653, 16.738], [5.761, 8.452, 17.402], [7.853, 5.681, 12.021], [2.856, 2.128, 15.794], [3.83, 7.298, 16.246], [4.874, 4.274, 20.459], [6.326, 4.19, 18.572], [1.359, 4.344, 18.307], [7.667, 2.177, 18.764]]}, "run_times": ["melt and quench of 2 cells with the learned potential PET-MAD, 64 runs (164 atoms): 2,105 to 6,146 s each on 4 vCPUs (AMD EPYC, Intel Xeon).", "r²SCAN relaxation, 128 runs (164 atoms): 163 to 2,644 s each on 16 vCPUs (AMD EPYC, Intel Xeon).", "HSE06 single point, 4 runs (164 atoms): 470 to 730 s each on 16 vCPUs (AMD EPYC, Intel Xeon)."]}